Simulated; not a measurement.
{"formula": "Ac2AlVO6", "space_group": "C2/m", "property": "electric field gradients and quadrupole couplings", "method": {"name": "r²SCAN+U (U = 1 eV on V)", "program": "dft", "known_error": "In our tests on 74 crystals, none a known magnet or with a U, 83 quadrupole couplings lay typically 10% from the measured ones, but small ones can be far off, and in four salts with nearly degenerate d orbitals Fe's Mössbauer splittings were mostly 1.6 to 3 times too large."}, "notes": ["The gradients are for atoms at rest. Vzz is the tensor's principal value of largest size. A coupling is the size of eQVzz/h, for the isotope's tabulated quadrupole moment Q (Stone, IAEA, INDC(NDS)-0833, 2021). A site's number counts its element's sites in the structure's order.", "We haven't compared a gradient at Ac with measurement, so the known error doesn't cover it.", "The gradients are those of the magnetic state, whose order, uneven filling of the orbitals or slight distortion can give a site a gradient or an asymmetry that the structure's symmetry forbids. Where it makes a site's atoms differ, the largest is given. An NQR line leaves out the hyperfine field of that order, which would split it.", "The values leave out spin–orbit coupling.", "The remaining notes are on the crystal's structure and ground state.", "In our tests on oxides, the gap in r²SCAN with a U missed measured ones by 0.5 eV on average, and was about as often too wide as too narrow.", "r²SCAN+U can choose the wrong magnetic order, or give one to a crystal that really has none."], "caution": "The crystal's structure or ground state is in some doubt; see the notes after the results.", "values": {"sites": {"Al": {"Vzz_1e21_V_per_m2": -0.28, "asymmetry": 0.01, "Vzz_axis": "towards a neighbouring O", "isotope": "27Al", "quadrupole_coupling_size_MHz": 0.983, "highest_NQR_line_MHz": 0.295}, "Ac": {"Vzz_1e21_V_per_m2": 3.98, "asymmetry": 0.21}, "V": {"Vzz_1e21_V_per_m2": -7.84, "asymmetry": 0.01, "isotope": "51V", "quadrupole_coupling_size_MHz": 9.86, "highest_NQR_line_MHz": 2.11}, "O1": {"Vzz_1e21_V_per_m2": 2.91, "asymmetry": 0.03, "isotope": "17O", "quadrupole_coupling_size_MHz": 1.8, "highest_NQR_line_MHz": 0.54}, "O2": {"Vzz_1e21_V_per_m2": 2.44, "asymmetry": 0.8, "isotope": "17O", "quadrupole_coupling_size_MHz": 1.51, "highest_NQR_line_MHz": 0.413}}}, "structure": {"cell": {"a": 9.674, "b": 5.503, "c": 5.508, "beta": 124.71}, "sites": [["Al", "2a", 0, 0, 0], ["Ac", "4i", 0.25, 0, 0.7501], ["V", "2d", 0, 0.5, 0.5], ["O", "4i", 0.2401, 0, 0.2549], ["O", "8j", 0.0074, 0.2454, 0.762]], "relaxed_in": "r²SCAN+U (U = 1 eV on V)", "starting_structure": "a calculated one from the Alexandria database"}, "ground_state": {"method": "r²SCAN+U", "program": "dft", "energy_above_hull_meV_per_atom": 2, "magnetic_order": "antiferromagnetic"}, "notes_on_the_results": {"notes": ["By Löwdin's projections, Al's p orbital along the axis of Vzz holds 0.45 electrons, and the two across it 0.45 each on average. These counts move charge from anions to cations, so they compare only between sites with like neighbours, and to about 0.03 electron. In our tests an imbalance of under 0.2 electron followed the gradient poorly.", "The remaining notes are on the crystal's structure and ground state.", "The electrons with a U may settle in several states, and this is the lowest that a search found in this cell."]}, "run_times": {"this_property": ["r²SCAN+U single point with electric field gradients (20 atoms, 150 k-points, spin-polarised): 45 s on 16 vCPUs (Intel Xeon).", "r²SCAN+U single point (20 atoms, 150 k-points, spin-polarised): 37 s on 16 vCPUs (Intel Xeon).", "Together these used 22 vCPU-minutes."]}}